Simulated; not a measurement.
{"title": "Ga(C₂H₅)₃(g) → Ga(C₂H₅)₂* + C₂H₅*, at the two atoms of one dimer (bare In and bare P) on InP(001)-2×4 with mixed dimers", "sort": "dissociative adsorption", "process": "epitaxy on InP from the vapour, or its doping, pretreatment or contamination", "equation": "Ga(C₂H₅)₃(g) → Ga(C₂H₅)₂* + C₂H₅*", "surface": "InP(001)-2×4 with mixed dimers: one In–P dimer on a whole layer of paired In atoms. It is clean. The site is the two atoms of one dimer (In and P), which are bare. In the equation, * marks a group on the surface.", "molecules": ["triethylgallium"], "series": [{"series": "dissociative adsorption, as the reaction changes (crystal: InP; face: (001)-2×4 with mixed dimers; cover of the other sites: none; at the two atoms of one dimer (bare In and bare P))", "what_changes": "the reaction", "here": "Ga(C₂H₅)₃(g) → Ga(C₂H₅)₂* + C₂H₅*"}, {"series": "dissociative adsorption, as the crystal changes (reaction: Ga(C₂H₅)₃(g) → Ga(C₂H₅)₂* + C₂H₅*; face: (001)-2×4 with mixed dimers; cover of the other sites: none; site: the two atoms of one dimer)", "what_changes": "the crystal", "here": "InP, at the two atoms of one dimer (bare In and bare P)"}, {"series": "dissociative adsorption, as the face changes (reaction: Ga(C₂H₅)₃(g) → Ga(C₂H₅)₂* + C₂H₅*; crystal: InP; cover of the other sites: none)", "what_changes": "the face", "here": "(001)-2×4 with mixed dimers, at the two atoms of one dimer (bare In and bare P)"}], "method": {"slab": "The slab has 7 atomic layers, and was built at the bulk's r²SCAN+rVV10 lattice constants. Its lowest two layers are held, as is the underside's ending of H on three dangling bonds in four. The top's reconstruction and cover were chosen, and weren't tested against others. For this record DFT relaxed all but the 56 held atoms of the slab's 124 (In₅₀P₅₀H₂₄), in a periodic cell of 16.65 by 16.65 Å at 90° (2.77 nm²) that is 27.5 Å high.", "dft": "Plane-wave PAW DFT in our DFT code, with a cutoff of 510 eV (around which the plane waves fade out), the single k-point (0.25, 0.25), Gaussian smearing of 0.02 eV and a dipole correction. Each gas is one molecule in a box, at the same cutoff. Structures were converged on r²SCAN+rVV10's own forces, to 0.03 eV/Å unless a doubt says otherwise, by our optimiser, in which a learned potential only chooses the next point. Each energy is then a single point with a search for lower electronic states, magnetic ones included. The values in HSE06-D3(BJ), rev-vdW-DF2, RPBE and ωB97M-V are such single points on r²SCAN+rVV10's structures, and not those methods' own minima or saddles. RPBE has no dispersion term, so can put a state that dispersion binds, as it does a large adsorbed molecule, far too high.", "search": "Paths were searched with the potential PET-MAD (PET-MAD-S 1.6, learned from r²SCAN without spin), with D3(BJ) added. From 2 choices of reacting atoms it relaxed 112 poses with the bonds half made, tried to climb from 16 of them to saddles, and drove the bonds from 10 other starts, and found 13 paths, repeats included. The choices were of these sorts: Ga(C₂H₅)₂ goes to the In atom and C₂H₅ to the P atom; Ga(C₂H₅)₂ goes to the P atom and C₂H₅ to the In atom. 3 of the lowest paths were then tried in DFT. The record gives one that runs downhill from the gas if there is one, and otherwise the lowest, preferring those without side reactions. Each saddle has a negative curvature in DFT, and was followed down on both sides. A lower path, or another reaction altogether, may exist. Any barrier between the gas and the path's start wasn't searched for in DFT.", "warnings": "The optimiser's points go through the program's interface for dynamics, which can warn of a trajectory's energy whenever the search jumps to an unrelated structure. A real change of electronic state at a given structure shows against its single point, and is then listed as a doubt."}, "known_errors": ["This sort of step missed our check against measurements. Against 3 measured activation energies of hydrides' and HCl's sticking on Si(001) and Ge(001), with zero-point terms added and the lowest of our mechanisms for each, r²SCAN+rVV10 was off by 0.33 eV on average (98% of their mean size), and too low in each. On the same structures the error was 0.26 eV (77%) in HSE06-D3(BJ), 0.21 eV (62%) in rev-vdW-DF2, 0.19 eV (57%) in RPBE. An apparent activation energy of sticking is only a rough measure of the saddle's energy from the gas.", "In 94 random steps of this kind, a second search with two to four times the tries found a path more than 0.1 eV lower, or one with no barrier, in 6, where barriers averaged 1.0 eV. Six slower ones hadn't ended, and neither search can find a mechanism that wasn't among its routes.", "On our structures, mostly of non-metals, VASP's single points repeated 133 of r²SCAN+rVV10's barriers to 0.008 eV on average (1% of their mean size), and 159 reaction energies to 0.012 eV (1%). A finer k-mesh moved such values by under 0.01 eV on average (under 1%), and by 0.17 eV at most.", "Energies are electronic ones, extrapolated to no smearing, with no zero-point, thermal or entropy terms and no spin–orbit coupling. They hold for this slab and coverage, and the slab's size wasn't varied for this case."], "doubts": ["Some of these results are doubtful; see the notes after them."], "reacting_bonds": {"site_and_mechanism": "Ga(C₂H₅)₂ goes to the P atom and C₂H₅ to the In atom", "bonds_to_form": ["Ga125–P3", "C126–In2"], "bonds_to_break": ["Ga125–C126"]}, "outcome": "One saddle was found on the path.", "values": [{"quantity": "barrier", "definition": "The energy of the saddle less that of the adsorbed complex. The path itself starts 0.07 eV above the latter, and no barrier between those two was calculated.", "eV": null}, {"quantity": "saddle's energy from the gas", "definition": "The energy of the saddle less that of the reactants apart. It's negative where the saddle lies below the gas's level.", "eV": null}, {"quantity": "reverse barrier", "definition": "The energy of the saddle less that of the path's end.", "eV": null}, {"quantity": "adsorption energy", "definition": "The energy of the adsorbed complex less that of the reactants apart. It's negative where the gas binds, before it reacts. Only places near the reacting sites were searched.", "eV": {"r²SCAN+rVV10": -1.14, "HSE06-D3(BJ)": -1.27, "rev-vdW-DF2": -0.92, "RPBE": 0.01, "ωB97M-V": -1.12}, "agreement": "The slab's 4 methods with dispersion agree on the sign, and span 0.35 eV, or 31% of r²SCAN+rVV10's value."}, {"quantity": "reaction energy", "definition": "The energy of the path's end less that of the reactants apart. It's negative where the step releases energy. The product is the minimum in which this path ends, and may not be the lowest.", "eV": {"r²SCAN+rVV10": -1.39, "HSE06-D3(BJ)": -1.58, "rev-vdW-DF2": -1.21, "RPBE": -0.44, "ωB97M-V": -1.42}, "agreement": "The slab's 4 methods with dispersion agree on the sign, and span 0.37 eV, or 27% of r²SCAN+rVV10's value. RPBE, without dispersion, has the same sign as r²SCAN+rVV10."}, {"quantity": "reaction energy to the lowest product found", "definition": "The same equation's energy, to the lowest product of a separate search over sites and conformers, which a learned potential proposed and DFT relaxed. No path to that product was calculated. This case's series take this value. Its route or site, before it relaxed: Ga(C₂H₅)₂ goes to the P atom and C₂H₅ to the In atom. In it In2 is bonded to C126, P3, In10 and In11; P3 is bonded to Ga125, In15, In14 and In2; Ga125 is bonded to C140, C133 and P3; C126 is bonded to H131, H132, C127 and In2. It's the lower of the two in r²SCAN+rVV10, but in RPBE the product of the plain reaction energy lies lower.", "eV": {"r²SCAN+rVV10": -1.44, "HSE06-D3(BJ)": -1.61, "rev-vdW-DF2": -1.25, "RPBE": -0.4, "ωB97M-V": -1.47}, "agreement": "The slab's 4 methods with dispersion agree on the sign, and span 0.36 eV, or 25% of r²SCAN+rVV10's value. RPBE, without dispersion, has the same sign as r²SCAN+rVV10."}], "notes": ["Where two minima follow each other on the path, the saddle between them wasn't located. They can differ in conformation or in bonding.", "No rate is given, since the barrier or the vibrations that were calculated don't support one."], "states": {"about": "All of these are r²SCAN+rVV10's, unless a key names another method. An atom's number is its place in the cell, and a bonded neighbour is any atom within about 1.3 times the sum of the covalent radii, which at a saddle can be a mere contact. Energies count from the surface before the step, with any arriving gas far away. An imaginary wavenumber is from DFT's curvature along a direction that the optimiser's model gave, so its size is a lower limit. A slab's gap and edges are those of the whole thin slab at its k-points, surface states and underside included, so they aren't the material's own. Those points omit Γ, so they can overstate even the slab's gap, and serve only to compare states. Where a molecule has no bound empty level, its LUMO is a state of its box. The dipole is the whole cell's, and is positive where its positive end is on top.", "in_order": [{"state": "the surface before the step", "is": "a minimum", "bonded_neighbours_Å": {"In2": "P3 2.56, In11 2.82, In10 2.82", "P3": "In15 2.56, In14 2.56, In2 2.56"}, "bader_charges_e": {"In2": 0.45, "P3": -0.83}, "gap_eV": {"r²SCAN+rVV10": 1.38, "HSE06-D3(BJ)": 1.7}, "band_edges_from_the_vacuum_eV": {"r²SCAN+rVV10": {"highest_filled": -4.67, "lowest_empty": -3.29}, "HSE06-D3(BJ)": {"highest_filled": -4.77, "lowest_empty": -3.07}}, "dipole_e_Å": 0.25}, {"state": "the arriving gas", "is": "a molecule of GaC₆H₁₅", "lengths_Å": {"Ga125–C126": 1.97}, "bonded_neighbours_Å": {"Ga125": "C133 1.97, C126 1.97, C140 1.97", "C126": "H131 1.09, H132 1.10, C127 1.53, Ga125 1.97"}, "bader_charges_e": {"Ga125": 1.27, "C126": -0.36}, "homo_lumo_gap_eV": {"r²SCAN+rVV10": 4.66, "HSE06-D3(BJ)": 5.38}}, {"state": "the adsorbed complex", "is": "a minimum off the path, the lowest that was found with the gas whole, which may lie at another site", "energy_eV": -1.14, "lengths_Å": {"Ga125–C126": 2.0, "Ga125–P3": 2.48, "H130–In2": 2.6}, "bonded_neighbours_Å": {"In2": "P3 2.57, In10 2.82, In11 2.82", "P3": "Ga125 2.48, In15 2.56, In14 2.56, In2 2.57", "Ga125": "C126 2.00, C133 2.01, C140 2.01, P3 2.48", "C126": "H131 1.09, H132 1.10, C127 1.52, Ga125 2.00", "H130": "C127 1.10"}, "bader_charges_e": {"In2": 0.47, "P3": -0.89, "Ga125": 1.23, "C126": -0.32, "H130": -0.08, "sum over the atoms from the gas": -0.21}, "gap_eV": {"r²SCAN+rVV10": 1.38, "HSE06-D3(BJ)": 1.72}, "dipole_e_Å": -0.04}, {"state": "the path's start", "is": "a minimum", "energy_eV": -1.07, "lengths_Å": {"Ga125–P3": 2.51, "C126–In2": 4.5, "Ga125–C126": 1.99}}, {"state": "intermediate 1", "is": "a minimum", "energy_eV": -1.02, "lengths_Å": {"Ga125–P3": 2.49, "C126–In2": 3.03, "Ga125–C126": 2.03}}, {"state": "the saddle", "is": "a saddle", "energy_eV": -0.67, "lengths_Å": {"Ga125–P3": 2.43, "C126–In2": 2.48, "Ga125–C126": 2.29}, "angles_deg": {"C126–Ga125–P3": 84, "Ga125–C126–In2": 105}, "imaginary_wavenumber_per_cm": 480, "bonded_neighbours_Å": {"In2": "C126 2.48, P3 2.70, In10 2.83, In11 2.83", "P3": "Ga125 2.43, In15 2.55, In14 2.56, In2 2.70", "Ga125": "C140 1.98, C133 1.98, C126 2.29, P3 2.43", "C126": "H131 1.09, H132 1.09, C127 1.51, Ga125 2.29, In2 2.48"}, "bader_charges_e": {"In2": 0.54, "P3": -0.97, "Ga125": 1.2, "C126": -0.44, "sum over the atoms from the gas": -0.01}, "gap_eV": {"r²SCAN+rVV10": 1.37, "HSE06-D3(BJ)": 1.73}, "dipole_e_Å": 0.34}, {"state": "the path's end", "is": "a minimum", "energy_eV": -1.39, "lengths_Å": {"Ga125–P3": 2.3, "C126–In2": 2.19, "Ga125–C126": 4.62}, "bonded_neighbours_Å": {"In2": "C126 2.19, P3 2.74, In11 2.84, In10 2.85", "P3": "Ga125 2.30, In14 2.58, In15 2.59, In2 2.74", "Ga125": "C140 1.97, C133 1.97, P3 2.30", "C126": "H132 1.09, H131 1.09, C127 1.52, In2 2.19"}, "bader_charges_e": {"In2": 0.65, "P3": -0.97, "Ga125": 1.14, "C126": -0.29, "sum over the atoms from the gas": -0.02}, "gap_eV": {"r²SCAN+rVV10": 1.35, "HSE06-D3(BJ)": 1.69}, "dipole_e_Å": 0.52}]}, "structures": {"about": "Positions in Å of the reacting groups and the atoms that hold them, with the vacuum along +z. The slab is periodic in its plane, so two bonded atoms may be printed a cell apart. The minima and saddles are r²SCAN+rVV10's.", "the path's start": "In2 8.37 7.35 15.51; P3 8.38 9.92 15.69; In10 6.00 6.25 14.44; In11 10.76 6.30 14.43; In14 6.39 10.34 14.13; In15 10.39 10.35 14.16; Ga125 7.84 11.21 17.79; C126 8.28 9.89 19.21; C127 8.09 10.47 20.62; H128 8.35 9.75 21.41; H129 8.71 11.36 20.77; H130 7.06 10.77 20.79; H131 7.65 9.00 19.08; H132 9.31 9.56 19.08; C133 9.04 12.80 17.60; C134 10.54 12.52 17.66; H135 11.15 13.42 17.50; H136 10.82 12.11 18.63; H137 10.84 11.79 16.91; H138 8.78 13.25 16.63; H139 8.75 13.53 18.37; C140 5.93 11.70 17.43; C141 5.43 12.80 18.38; H142 4.39 13.10 18.17; H143 5.46 12.47 19.42; H144 6.04 13.70 18.31; H145 5.86 12.07 16.40; H146 5.28 10.82 17.49", "the saddle": "In2 8.37 7.20 15.86; P3 8.40 9.88 15.60; In10 6.11 6.27 14.45; In11 10.67 6.31 14.46; In14 6.36 10.35 14.14; In15 10.44 10.33 14.12; Ga125 8.38 10.34 17.98; C126 8.33 8.06 18.18; C127 8.30 7.29 19.48; H128 8.60 6.25 19.37; H129 8.97 7.74 20.22; H130 7.30 7.30 19.90; H131 7.39 8.32 17.71; H132 9.30 8.29 17.74; C133 10.16 10.95 18.59; C134 11.28 9.94 18.31; H135 12.27 10.34 18.56; H136 11.15 9.02 18.89; H137 11.31 9.66 17.25; H138 10.37 11.89 18.08; H139 10.12 11.18 19.66; C140 6.63 11.07 18.54; C141 6.42 11.01 20.06; H142 5.45 11.42 20.36; H143 6.47 9.98 20.43; H144 7.18 11.58 20.59; H145 6.56 12.10 18.19; H146 5.84 10.52 18.02", "the path's end": "In2 8.42 7.14 16.12; P3 8.39 9.83 15.58; In10 6.24 6.30 14.48; In11 10.58 6.32 14.47; In14 6.32 10.34 14.11; In15 10.45 10.29 14.06; Ga125 8.71 11.46 17.17; C126 8.39 6.99 18.31; C127 8.18 5.55 18.77; H128 8.98 4.89 18.40; H129 8.17 5.47 19.86; H130 7.24 5.14 18.40; H131 7.59 7.64 18.66; H132 9.33 7.40 18.67; C133 10.56 11.61 17.83; C134 11.19 10.26 18.15; H135 12.24 10.36 18.45; H136 10.68 9.75 18.97; H137 11.16 9.58 17.29; H138 11.13 12.12 17.05; H139 10.58 12.27 18.70; C140 7.16 12.53 17.75; C141 7.51 13.78 18.55; H142 6.62 14.37 18.81; H143 8.03 13.54 19.47; H144 8.18 14.45 17.98; H145 6.59 12.79 16.85; H146 6.52 11.86 18.33"}, "notes_on_the_results": {"doubts": ["Another proposed path, which might be lower, came to nothing in DFT. The path has a hump, at which no saddle was found."]}, "run_times": ["relaxations with the learned potential PET-MAD and D3(BJ) (124 atoms): 37 s on 8 vCPUs (AMD EPYC).", "search for the step's paths with the learned potential PET-MAD and D3(BJ) (146 atoms): 3,213 s on 16 vCPUs (Intel Xeon).", "r²SCAN+rVV10 relaxation in our DFT code, with the learned potential PET-MAD choosing the steps, 7 runs (124 to 146 atoms): 104 to 608 s each on 16 vCPUs (AMD EPYC, Intel Xeon).", "r²SCAN+rVV10 single point in our DFT code, with a search for lower electronic states, 11 runs (124 to 146 atoms): 208 to 973 s each on 16 vCPUs (AMD EPYC, AMD EPYC 9755, Intel Xeon, Intel Xeon 6975P-C).", "r²SCAN+rVV10 relaxation of a molecule in our DFT code, with the learned potential PET-MAD choosing the steps (22 atoms): 70 s on 8 vCPUs (AMD EPYC).", "r²SCAN+rVV10 single point of a molecule in our DFT code, with a search for lower electronic states (22 atoms): 33 s on 8 vCPUs (AMD EPYC).", "r²SCAN+rVV10 search for saddles and their ends in our DFT code, with the learned potential PET-MAD choosing the steps (146 atoms): 27,404 s on 16 vCPUs (Intel Xeon).", "search for the lowest product with the learned potential PET-MAD and D3(BJ) (146 atoms): 421 s on 16 vCPUs (AMD EPYC).", "rev-vdW-DF2 single point in our DFT code, with a search for lower electronic states, 2 runs (124 to 146 atoms): 137 to 302 s each on 16 vCPUs (AMD EPYC, AMD EPYC 9755).", "RPBE single point in our DFT code, with a search for lower electronic states, 2 runs (124 to 146 atoms): 253 to 288 s each on 16 vCPUs (AMD EPYC 9755, Intel Xeon).", "HSE06-D3(BJ) single point in our DFT code, with a search for lower electronic states (146 atoms): 41 s on one H100.", "ωB97M-V single point in our DFT code, with a search for lower electronic states (146 atoms): 116 s on one H100.", "rev-vdW-DF2 single point of a molecule in our DFT code, with a search for lower electronic states (22 atoms): 21 s on 8 vCPUs (AMD EPYC).", "RPBE single point of a molecule in our DFT code, with a search for lower electronic states (22 atoms): 14 s on 8 vCPUs (AMD EPYC).", "HSE06-D3(BJ) single point of a molecule in our DFT code, with a search for lower electronic states (22 atoms): 16 s on one H200.", "ωB97M-V single point of a molecule in our DFT code, with a search for lower electronic states (22 atoms): 17 s on one H200.", "HSE06-D3(BJ) single point in our DFT code, with a search for lower electronic states (124 atoms): 2,282 s on 16 vCPUs (Intel Xeon).", "a run of our DFT code that needed more memory (124 atoms): 2,548 s on 16 vCPUs (Intel Xeon).", "ωB97M-V single point in our DFT code, with a search for lower electronic states (124 atoms): 4,007 s on 32 vCPUs (AMD EPYC 9755).", "rev-vdW-DF2 single points on 3 structures in our DFT code, with a search for lower electronic states (146 atoms): 713 s on 16 vCPUs (AMD EPYC).", "RPBE single points on 3 structures in our DFT code, with a search for lower electronic states (146 atoms): 446 s on 16 vCPUs (AMD EPYC).", "HSE06-D3(BJ) single points on 3 structures in our DFT code, with a search for lower electronic states (146 atoms): 105 s on one H100.", "ωB97M-V single points on 3 structures in our DFT code, with a search for lower electronic states (146 atoms): 338 s on one H100.", "r²SCAN+rVV10 force constants by finite differences in our DFT code, 4 runs (124 to 146 atoms): 1,588 to 8,155 s each on 16 vCPUs (Intel Xeon).", "r²SCAN+rVV10 force constants by finite differences in our DFT code (22 atoms): 732 s on 8 vCPUs (AMD EPYC)."]}